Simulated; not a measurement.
{"formula": "RbAmO2(CO3)", "space_group": "P6_3/mmc", "property": "altermagnetism and spin splitting", "method": {"name": "r²SCAN", "program": "dft", "known_error": "Its classing of a given order agreed with a second analysis for all 137 antiferromagnets in our tests, so it is as sure as the calculated order and structure."}, "notes": ["These values belong to the calculated collinear order, which may well not be the real one, and another order would have others.", "The values leave out spin–orbit coupling.", "The remaining notes are on the crystal's structure and ground state.", "Nearly all the compounds of Am from which the hull is built are copies of like elements' compounds, so a missing competing phase is likelier than usual.", "A partly filled 5f shell has several states in r²SCAN, and a calculation can end in one that is up to 0.1 eV per atom above the lowest, with another gap and another ranking of the magnetic orders. In our tests against measurement, r²SCAN bound trivalent americium too weakly, by about 0.8 eV for each Am atom, and tetravalent by 0.4. So it can make americium divalent where it really isn't.", "The moments on americium are the spins alone, without the orbital moment, which opposes the spin and is usually as large or larger. The real moments on americium, and their order, may be quite different, or they may vanish.", "r²SCAN puts the filled 5f levels of americium too high and the empty ones too low, so the real gap may be much wider than r²SCAN's, as it was by 1.5 to 2 eV in our tests of three dioxides.", "r²SCAN can choose the wrong magnetic order, or give one to a crystal that really has none."], "caution": "The crystal's structure or ground state is in some doubt; see the notes after the results.", "values": {"is_altermagnet": false, "largest_spin_moment_within_a_sphere_μB": 3.43}, "structure": {"cell": {"a": 5.148, "c": 10.5}, "sites": [["Rb", "2a", 0, 0, 0], ["Am", "2c", "1/3", "2/3", 0.25], ["C", "2d", "1/3", "2/3", 0.75], ["O", "4f", "1/3", "2/3", 0.0787], ["O", "6h", 0.8108, 0.6216, 0.25]], "relaxed_in": "r²SCAN", "starting_structure": "a measured one from the Crystallography Open Database"}, "ground_state": {"method": "r²SCAN", "program": "dft", "energy_above_hull_meV_per_atom": 10, "magnetic_order": "antiferromagnetic", "kind_of_order_is_decided_in_this_method": false}, "notes_on_the_results": {"notes": ["In the calculated order, spins are parallel out to 5.15 Å, and opposed in all of the Am–Am pairs at 6.03 Å and in all at 7.93 Å. The real crystal's pattern can be another.", "It isn't an altermagnet, since an inversion takes one spin's atoms to the other's, which makes the two spins' bands the same at every k-point. None of the orders that were searched is one.", "The remaining notes are on the crystal's structure and ground state.", "The magnetic order is undecided, since the lowest states are too close to rank with confidence.", "The pattern of the opposed spins is in doubt, since the order that was lowest in rougher runs seems to lack a change of structure by which the ground state gained. The gap depends on the order: in r²SCAN and on the same k-points, another state, with a net moment of 4.0 μB per formula unit, has a gap that is 0.11 eV narrower.", "A distortion to a lower symmetry strains the crystal by up to 0.8% and shifts atoms by up to 0.03 Å, which is averaged out in the structure that is given."]}}